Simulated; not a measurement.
{"formula": "Zn2BeO3", "space_group": "Imm2", "property": "point defect", "of": {"defect": "O vacancy", "site": ["O", "2b", 0, 0.5, 0.298]}, "method": {"name": "r²SCAN supercell at one k-point, searched from several starting structures in PBEsol, corrected for its size, and set against HSE06's band edges", "program": "VASP 6.6.1, with our DFT code for the band edges and the permittivity, and pydefect 0.10.1 for the correction", "known_error": "Seven anion vacancies' levels were 0.6 eV from measured ones on average; formation energies were 0.5 eV off for Schottky and Frenkel pairs, nearly all in halides, and a like calculation of neutral oxygen vacancies was 0.8 eV off."}, "notes": ["The remaining notes are on the crystal's structure and ground state.", "The gap of an oxide of Zn, Cd, In or tetravalent Sn in r²SCAN is often half the real one."], "caution": "Some of these results are doubtful; see the notes after them.", "values": {"host_band_gap_eV": 3.57, "stable_charges": [2, 1, 0], "further_charges_may_be_stable": true, "transition_levels": [{"charges": "+2/+1", "above_valence_band_eV": 2.04, "below_conduction_band_eV": 1.53}, {"charges": "+1/0", "above_valence_band_eV": 2.14, "below_conduction_band_eV": 1.43}], "formation_energy_with_fermi_level_at_valence_band_top_eV": {"+2": -2.81, "+1": -0.77, "0": 1.37}, "formation_energy_with_fermi_level_in_mid_gap_eV": 0.76, "growth_for_these_energies": {"favours_the_defect": "most", "chemical_potentials_from_elements_at_0_K_eV": {"O": -3.27}, "in_equilibrium_with": ["the phases into which the crystal would decompose, in its place", "elemental Zn", "solid ZnO from the Materials Project"]}, "opposite_growth": {"chemical_potentials_from_elements_at_0_K_eV": {"O": -1.1}, "in_equilibrium_with": ["the phases into which the crystal would decompose, in its place", "O₂ gas at 1000 K and 1 bar"], "adds_to_formation_energy_eV": 2.17}, "unpaired_electrons": {"+2": 0, "+1": 1, "0": 0}, "capture_of_a_carrier": {"charge_before": 1, "captures": "hole", "zero_phonon_line_eV": 2.04, "relaxation_energy_eV": 1.34, "mean_phonon_energy_meV": 39, "huang_rhys_factor": 34.2, "classical_barrier_to_nonradiative_capture_eV": 0.09, "emission_peak_if_radiative_eV": 0.7, "emission_width_at_300_K_eV": 0.67}}, "structure": {"cell": {"a": 2.985, "b": 9.104, "c": 4.371}, "sites": [["Zn", "4d", 0, 0.3382, 0], ["Be", "2a", 0, 0, 0.0028], ["O", "2b", 0, 0.5, 0.298], ["O", "4d", 0, 0.1483, 0.2114]], "relaxed_in": "r²SCAN", "starting_structure": "a calculated one from the Alexandria database"}, "ground_state": {"method": "r²SCAN", "program": "our DFT code", "energy_above_hull_meV_per_atom": 64, "magnetic_order": "none"}, "notes_on_the_results": {"notes": ["Charges from +2 to 0 were calculated, in a supercell of 96 atoms whose images lie 10.6 Å apart. There, at one mean-value k-point, away from Γ, VASP relaxed eight defect structures with PBEsol, and then, with r²SCAN, the best at each charge that the defect held. A relaxation stops, often at its first step in the second functional, once it is predicted to gain under 4 meV more in the first or 8 meV in the second, and that gain is counted. One that runs out of steps may have up to 50 meV left. The size correction (after Kumagai and Oba) uses a static permittivity of 8.0 to 10.5 by axis. Of two sites it is on the one that is lowest at a charge of +2, by 0.36 eV in PBEsol. Its other charges were started only there, and on another site its levels may differ.", "Aligned by the mean electrostatic potential, HSE06's valence-band top lies 0.93 eV below r²SCAN's, and its conduction-band bottom 0.32 eV above r²SCAN's, whose gap is 2.33 eV with the supercell's settings. Unless it is said below, a deep level stays put while those edges move, so its depth changes by that edge's shift.", "At a charge of +2, its 2 nearest Be (at first 1.74 Å away) move about 0.5 Å outwards, and its 2 nearest Zn (at first 1.97 Å away) move about 0.4 Å outwards. At a charge of +1, with one unpaired electron and 43% of the atoms' spin on two Zn, its 2 nearest Be (at first 1.74 Å away) move about 0.45 Å outwards, and its 2 nearest Zn (at first 1.97 Å away) move about 0.05 Å inwards. At a charge of 0, its 2 nearest Be (at first 1.74 Å away) move about 0.35 Å outwards, and its 2 nearest Zn (at first 1.97 Å away) move about 0.3 Å inwards.", "These energies put the crystal 64 meV per atom above its competing phases of other formulas, so it is taken as level with them, which narrows the chemical potentials' range or fixes them.", "At a charge of +1 the defect can capture a hole from the valence-band top, which frees 2.04 eV. The atoms then move, by 5.8 amu^½ Å in mass-weighted distance, and give 1.34 eV to phonons, so the emission peaks at 0.70 eV. Of that relaxation, 0.29 eV is the correction for the cell's size, mostly for the ions' polarisation beyond it. The motion and its forces are only those within the cell. By the forces that set off that motion, the phonons' mean energy is 39 meV, and so the Huang–Rhys factor is 34. That makes the band 0.54 eV wide at half its height in the cold, and 0.67 eV at 300 K. The two states' parabolas cross 0.09 eV up, which is the classical barrier to capture without light. Any error in HSE06's gap passes into these energies. Stiff modes rule the phonons' mean energy, so the Huang–Rhys factor is a lower bound. In our tests in GaN, this method's emission peaks were 0.15 to 0.9 eV too low.", "No run was made at a negative charge, since the search stops where PBEsol shows no level of the defect's own for more electrons, so such a state isn't ruled out.", "O₂ is taken as no richer than at 1000 K and 1 bar, and all else is at 0 K. With the Fermi level less than 1.41 eV above the valence-band top its energy is below zero, so it would form until it had pushed the Fermi level back. No growth is in equilibrium with so unstable a crystal. Its own atoms' chemical potentials are on average 0.06 eV higher than those that are used, and one element's may be many times that, which would shift the formation energies, but not the levels.", "The charge +1 is stable by only 0.05 eV, which is within this method's error, so it may not be stable at all. HSE06 often makes so wide a gap too narrow, by a few tenths of an eV or, in the widest, by over 2 eV, so levels may lie further from one edge or both than is given, and one just inside the true gap may be missed. The edges' error also passes into the formation energies of charged states, and of those with a shallow or localised carrier."]}, "run_times": {"this_property": ["Our DFT code, r²SCAN single point (6 atoms, 144 k-points): 5 s on 4 vCPUs (Intel Xeon 6975P-C).", "Our DFT code, HSE06 single point (6 atoms, 144 k-points): 10 s on 16 vCPUs (AMD EPYC).", "Our DFT code, r²SCAN single point with band energies (6 atoms, 384 k-points, bands at 4 k-points): 4 s on 4 vCPUs (AMD EPYC).", "Our DFT code, r²SCAN DFPT Γ-point phonons, permittivity and Born charges with their ground state (6 atoms, 243 k-points, further k-points of its own for the field's response): 36 s on 4 vCPUs (Intel Xeon 6975P-C).", "pydefect, finite-size charge corrections, 9 runs: 2 to 3 s each on 4 vCPUs (AMD EPYC), summing to 22 s.", "Its runs, timed or not, include those on the perfect crystal, and any on an element, but not those behind its hull of competing phases."]}}